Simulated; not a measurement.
{"formula": "Mg12CuIn3", "space_group": "P4/mmm", "property": "electric field gradients and quadrupole couplings", "method": {"name": "r²SCAN", "program": "dft", "known_error": "In our tests on 74 crystals, 83 quadrupole couplings of various elements lay typically 10% from the measured ones, and within 25% four times in five, though small ones can be far off."}, "notes": ["Spin–orbit coupling is left out, which can move the gradients at and beside In. In our tests it moved some heavy elements' by next to nothing, and Bi's in Bi₂Se₃ by over half."], "caution": "Some of these results are doubtful; see the notes after them.", "structure": {"cell": {"a": 4.42, "c": 17.399}, "sites": [["Mg", "1a", 0, 0, 0], ["Mg", "1b", 0, 0, 0.5], ["Mg", "2g", 0, 0, 0.2411], ["Mg", "4i", 0, 0.5, 0.1118], ["Mg", "4i", 0, 0.5, 0.3705], ["Cu", "1c", 0.5, 0.5, 0], ["In", "1d", 0.5, 0.5, 0.5], ["In", "2h", 0.5, 0.5, 0.241]], "relaxed_in": "r²SCAN", "starting_structure": "a calculated one from the Alexandria database"}, "values": {"sites": null}, "ground_state": {"method": "r²SCAN", "program": "dft", "energy_above_hull_meV_per_atom": 36, "magnetic_order": "none"}, "notes_on_the_results": {"notes": ["The gradients are for atoms at rest. Vzz is the tensor's principal value of largest size, in 10²¹ V/m², and η its asymmetry. C_Q is the size of eQVzz/h, for ⁶³Cu, which has spin 3/2 and Q = −220 mb (Stone, IAEA, INDC(NDS)-0833, 2021). A site's number counts its element's sites in the structure's order. None is given as a value, since a gradient at Cu didn't settle.", "The gradient at Cu didn't settle, since its Vzz of about +0.22 changes by 0.23 on a coarser mesh of k-points.", "Vzz at other sites: Mg1 −0.27, Mg2 −0.05, Mg3 −0.13, Mg4 +0.12, Mg5 −0.24, In1 −0.04, In2 +1.67. Vzz at Mg4 and In1 is unsure, since it changes much with the k-points.", "At another element's site that isn't called unsure, a coarser mesh of k-points may change the gradient by up to a quarter, or by 0.04 × 10²¹ V/m² where it is small."]}, "run_times": {"this_property": ["r²SCAN single point with electric field gradients (16 atoms, 600 k-points): 13 s on 16 vCPUs (AMD EPYC).", "r²SCAN single point with electric field gradients (16 atoms, 256 k-points): 21 s on 4 vCPUs (AMD EPYC).", "Together these used 4.9 vCPU-minutes."]}}